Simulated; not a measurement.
{"formula": "LaNiAs", "space_group": "P-6m2", "property": "relaxed structure and formation energy", "method": {"name": "r²SCAN", "program": "dft", "known_error": "On compounds other than oxides and halides in our tests, it missed measured formation enthalpies by 0.06 eV per atom and volumes by 1.6% on average. Its competing phases and elements may have used any of our builds. Put on one zero, their energies agreed within 0.13 meV per atom in nine of ten, but about one magnetic run in fifty ended in another state."}, "notes": ["A learned potential took the relaxation's first steps, and DFT finished it. No distortion of lower symmetry was looked for, except any that an order of spins or orbitals brings, so the crystal may be unstable against one.", "The hull is built from a list of measured and predicted phases of these elements, in the same method. Most of those were relaxed by a learned potential and then loosely by DFT, which in a few left the potential's cell as it was.", "In our tests the cohesive energies of 22 transition metals missed by 0.4 eV per atom on average, and a compound carries its elements' errors in proportion.", "The states at the Fermi level are averaged over about 0.1 eV.", "A label such as La1 counts that element's sites, in the structure's order.", "The formation energy is relative to double hcp La, ferromagnetic fcc Ni and black As (not its usual form)."], "structure": {"cell": {"a": 4.154, "c": 12.379}, "sites": [["La", "1a", 0, 0, 0], ["La", "2g", 0, 0, 0.3334], ["Ni", "1d", "1/3", "2/3", 0.5], ["Ni", "2i", "2/3", "1/3", 0.1668], ["As", "1f", "2/3", "1/3", 0.5], ["As", "2h", "1/3", "2/3", 0.167]], "relaxed_in": "r²SCAN", "before_relaxation": {"source": "a calculated one from the Alexandria database", "space_group": "P-6m2", "cell": {"a": 4.185, "c": 12.298}, "sites": [["La", "1a", 0, 0, 0], ["La", "2g", 0, 0, 0.3334], ["Ni", "1d", "1/3", "2/3", 0.5], ["Ni", "2i", "2/3", "1/3", 0.1657], ["As", "1f", "2/3", "1/3", 0.5], ["As", "2h", "1/3", "2/3", 0.1676]]}}, "values": {"formation_energy_eV_per_atom": -1.173, "energy_above_hull_meV_per_atom": 52, "cohesive_energy_eV_per_atom": 4.99, "band_gap_eV": 0.0, "states_at_fermi_level_per_eV_per_atom": 0.32, "unenhanced_sommerfeld_coefficient_mJ_per_K2_per_mol_of_atoms": 0.76, "density_g_per_cm3": 7.34, "volume_Å3_per_atom": 20.55, "magnetic_order": "none", "dimensions_of_bonding": 3, "is_polar": false, "nearest_neighbours_Å": {"Ni–As": 2.4, "La–As": 3.16, "La–Ni": 3.16}, "neighbours": {"La1": "6 Ni at 3.17 Å and 6 As at 3.17 Å [LaAs₆ trigonal prism]", "La2": "6 As at 3.16 Å and 6 Ni at 3.16 Å [LaAs₆ octahedron, angles 82 to 98°]", "Ni1": "3 As at 2.40 Å and 6 La at 3.16 Å [NiAs₃ trigonal plane]", "Ni2": "3 As at 2.40 Å and 6 La (3 at 3.16 and 3 at 3.17 Å) [NiAs₃ trigonal plane]", "As1": "3 Ni at 2.40 Å and 6 La at 3.16 Å", "As2": "3 Ni at 2.40 Å and 6 La (3 at 3.16 and 3 at 3.17 Å)"}, "lowest_mixture_of_other_formulas": [{"formula": "LaAs", "space_group": "Fm-3m", "share_of_atoms": 0.667, "formation_energy_eV_per_atom": -1.838, "structure_is_from": "the Materials Project"}, {"formula": "Ni", "share_of_atoms": 0.333}], "energy_above_that_mixture_meV_per_atom": 52}, "notes_on_the_results": {"notes": ["Through its 6 As, each La shares faces with 2 La, edges with 6 La and 6 Ni, and corners with 12 La (La–As–La 135°) and 6 Ni. Through its 3 As, each Ni shares edges with 6 La, and corners with 6 La and 6 Ni (Ni–As–Ni 120°).", "Another structure of this formula, one built by analogy with a form of LaPdAs, in space group P6_3/mmc, lies 5 meV per atom below the crystal. That structure has a formation energy of −1.178 eV per atom and 20.6 Å³ per atom, and is listed with 6 atoms in its primitive cell. On its own mesh of k-points, that structure's gap is zero in r²SCAN.", "No lower state came from starting with parallel spins."]}, "run_times": {"relaxation_and_ground_state": ["The learned potential PET-OMat, first guess at the structure, which DFT may not use (9 atoms): 12 s on 4 vCPUs (AMD EPYC).", "r²SCAN single point, 5 runs (9 atoms): from 9 s (243 k-points, light settings) to 24 s (243 k-points, spin-polarised, light settings) on 4 vCPUs (AMD EPYC), summing to 91 s.", "r²SCAN relaxation (9 atoms, 243 k-points, 6 steps): 25 s on 4 vCPUs (AMD EPYC).", "r²SCAN single point with band energies (9 atoms, 400 k-points, bands at 128 k-points): 14 s on 16 vCPUs (AMD EPYC).", "Together these used 12 vCPU-minutes."]}}